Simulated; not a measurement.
{"subject": "Diffusion of one Cu adatom on Ta(110) with Al in a quarter of its top layer", "series": ["Adatoms on Ta(110) with Al in a quarter of its top layer, in which the adatom changes", "Cu adatoms on Ta(110), with a solute in a quarter of its top layer, in which the solute changes"], "substrate": "The cell has Al₄Ta₆₀ and one adatom, in 11.41 × 11.41 Å at 109°, and is 22.5 Å high. It was cut from the bcc crystal (a = 3.294 Å in r²SCAN+rVV10), with close-packed rows along x, and its lowest 32 atoms are held. The added element's arrangement is a chosen model, p(2×2), and wasn't compared with others, such as mixed, clustered or misfitted ones. The clean slab was relaxed in each semilocal method, also from one random shake, which found nothing lower by over 0.02 eV. No other reconstruction was tried, whatever the real face does.", "method": {"r²SCAN+rVV10": "Plane-wave PAW in the DFT code, with a cutoff of 450 eV (the middle of a smooth one), 3 × 3 k-points centred on Γ, Gaussian smearing of 0.15 eV extrapolated to zero, and a dipole correction. Sites and saddles were run without spin, unless a test of each found a lower magnetic state. Each site and saddle is converged to 0.03 eV/Å on DFT's own forces, and each saddle's DFT curvature along its path is negative or nearly zero, unless a doubt says otherwise. Forces had an SCF tolerance of 1e-6 eV an atom, which is looser than the default. Each energy had the default, and the program's search for lower electronic states.", "PBEsol": "Converged in the same way at its own lattice constant (-0.4%), with a cutoff of 420 eV. Its points began at r²SCAN+rVV10's, and it had no search of its own for other sites or paths.", "RPBE": "Converged in the same way at its own lattice constant (+1.4%), with a cutoff of 420 eV. Its points began at r²SCAN+rVV10's, and it had no search of its own for other sites or paths.", "search": "The learned potential PET-MAD-S v1.6.0 and then PET-OMat-S v1.0.0, corrected to this case's 20 r²SCAN+rVV10 points, proposed the structures. From 13 unlike places it found 2 sites and traced 4 paths between sites, and 5 exchanges with one surface atom, of which DFT followed the lowest if it came within about 0.6 eV of the hops. Every energy here is DFT's, but which sites a saddle joins, and the stability of each point in other directions, rest on that corrected potential. An exchange that DFT didn't follow can still end far below the adatom's lowest site.", "left_out": "The energies have no zero-point or thermal part, and no spin–orbit coupling. The cell is neutral, and the surface has no defects but those named."}, "known_errors": ["No measurement on a strained, capped, alloyed or partly covered metal was compared. Against 87 measured barriers on flat faces, mostly of metals, r²SCAN+rVV10's median error is 26% (0.08 eV), more often too high than too low, which misses our mark of 20%. Between cases that share an adatom or a substrate and differ by over 0.1 eV, it has the right order in 169 of 186 pairs, with a mean error of 47% of the mean difference. The measurements have errors too, and those of different laboratories sometimes differ severalfold. On the 67 that all three have, the median errors are 25% in r²SCAN+rVV10, 26% in PBEsol and 19% in RPBE.", "Against 26 measured adsorption energies of metal atoms, nearly all on metals, r²SCAN+rVV10's median error is 26% (0.53 eV; always guessing the measured median gives 15%), and it binds too strongly in 21. That misses our mark of 10%.", "A harder search from other starts, begun on another potential, was made for 24 random cases of this sort. It changed none of 31 barriers by over 0.03 eV, and 2 more had a value in only one of the searches. Rearranged structures are only met by chance, and it met one over 0.1 eV below the usual search's lowest in 1 of those cases. In one its lowest site was 1.6 eV (20%) higher.", "In 15 random cases on flat metals, two more layers with a finer k-mesh and more vacuum changed barriers by a mean of 0.01 eV (2% of their mean size) and at most 0.03 eV, and adsorption energies by a mean of 0.04 eV (1% or less of their mean size) and at most 0.14 eV. In 1 case the larger cell gave no barrier. In one more the two cells' lowest sites were unlike structures, 2.8 eV apart.", "In 11 random cases on flat metals, a wider cell changed barriers by a mean of 0.01 eV (3% of their mean size) and at most 0.07 eV, and adsorption energies by a mean of 0.04 eV (1% of their mean size) and at most 0.11 eV. In one more the two cells' lowest sites were unlike structures, 1.1 eV apart."], "meanings": "An adsorption energy is from the clean slab and the free atom, and is negative where the atom binds. A barrier for hopping is the highest saddle on the lowest route that was found from the adatom's lowest site to a copy of it, less that site's energy. A structure counts as rearranged, and not as a site, if an atom of the slab has left its place, or if the adatom lies over 2 Å below where it would touch the slab from above (by covalent radii).", "energies_eV": {"barrier for hopping, in the easiest direction": {"r²SCAN+rVV10": 0.533, "PBEsol": 0.508, "RPBE": 0.431}, "adsorption energy": {"r²SCAN+rVV10": -3.951, "PBEsol": -3.893, "RPBE": -3.139}}, "agreement_between_methods": ["The barrier for hopping spans 0.102 eV among these 3 methods, or 21% of their mean size.", "The adsorption energy spans 0.812 eV among these 3 methods, or 22% of their mean size.", "They agree on the sign of each energy that more than one of them gives."], "rates_per_second": {"about": "At 25, 100, 250 and 400 °C, for crossing one copy of that saddle from the site that its barrier counts from, by transition-state theory with no tunnelling or recrossing. Every method takes r²SCAN+rVV10's prefactors, which treat the adatom alone, on a held slab, as a quantum harmonic oscillator. The prefactors haven't been checked against measurements, and an error of 0.1 eV in a barrier changes a rate 49-fold at 25 °C and 5.6-fold at 400 °C.", "hopping, in the easiest direction": {"prefactor": "1.7e12, 1.7e12, 1.7e12, 1.7e12 (from vibrations of 1.6, 3.8 and 5.1 THz at the site, and 3.3 and 5.4 THz across the saddle)", "r²SCAN+rVV10": "1.7e3, 1.1e5, 1.3e7, 1.8e8", "PBEsol": "4.5e3, 2.4e5, 2.2e7, 2.7e8", "RPBE": "9.0e4, 2.6e6, 1.2e8, 1.0e9", "fastest_over_slowest": "53, 24, 9.6, 5.8"}}, "routes_in_r²SCAN+rVV10": {"barrier for hopping, in the easiest direction": "Routes of this height span the whole plane. On the corrected potential one of them has 2 moves, of 3.1 and 2.6 Å, and advances by (-1.9, 5.4) Å."}, "sites_and_saddles_in_r²SCAN+rVV10": {"lowest site": {"place": "0.2 Å from a long bridge (the lattice's own site)", "nearest_neighbours_A": "2 Ta at 2.55, 1 Al at 2.66, 1 Ta at 2.97", "height_over_the_clean_slab's_outermost_atom_A": 1.67, "most_displaced_atom_of_the_slab": "Ta, by 0.12 Å", "adatom's_Bader_charge_e": -0.6, "adatom's_Hirshfeld_moment_muB": 0.0, "change_in_the_work_function_eV": -0.11, "atoms_around_the_adatom_A": "Cu 0.00 0.00 0.00; Ta 1.19 1.32 -1.83; Ta -0.86 -1.55 -1.83; Al -1.70 1.22 -1.65; Ta 2.01 -1.44 -1.65; Ta 0.15 -0.11 -3.96"}, "saddle of the hop": {"energy_over_the_lowest_site_eV": 0.533, "place": "0.2 Å from a short bridge", "nearest_neighbours_A": "1 Ta at 2.51, 1 Ta at 2.53", "height_over_the_clean_slab's_outermost_atom_A": 1.93, "most_displaced_atom_of_the_slab": "Ta, by 0.08 Å", "adatom's_Bader_charge_e": -0.41, "adatom's_Hirshfeld_moment_muB": 0.0, "change_in_the_work_function_eV": -0.13, "adatom's_rough_share_of_the_motion_along_the_path": 0.96, "atoms_around_the_adatom_A": "Cu 0.00 0.00 0.00; Ta -0.64 1.24 -2.08; Ta 0.33 -1.55 -1.97; Al 2.20 1.20 -1.87; Ta -2.52 -1.47 -2.01; Ta 3.18 -1.48 -2.09; Al -3.51 1.22 -1.96"}, "other site 1": {"energy_over_the_lowest_site_eV": 0.04, "place": "a long bridge (the lattice's own site)", "nearest_neighbours_A": "1 Al at 2.41, 1 Ta at 2.59, 2 Ta at 2.71", "height_over_the_clean_slab's_outermost_atom_A": 1.56, "most_displaced_atom_of_the_slab": "Al, by 0.29 Å", "adatom's_Bader_charge_e": -0.77, "adatom's_Hirshfeld_moment_muB": 0.0, "change_in_the_work_function_eV": -0.03, "atoms_around_the_adatom_A": "Cu 0.00 0.00 0.00; Al 1.02 1.44 -1.64; Ta -1.20 -1.70 -1.55; Ta 1.65 -1.38 -1.65; Ta -1.86 1.09 -1.65; Ta -0.13 -0.19 -3.82"}}, "clean_surface": {"work_function_eV": {"r²SCAN+rVV10": 4.56, "PBEsol": 4.51, "RPBE": 4.29}, "top_layer's_d_band_centre_from_the_Fermi_level_eV": {"r²SCAN+rVV10": {"Ta": 1.15}}}, "free_atom": {"moment_muB": {"r²SCAN+rVV10": 1.0, "PBEsol": 1.0, "RPBE": 1.0}}, "run_times": ["r²SCAN+rVV10 relaxation of a bulk metal in the DFT code (1 atoms): 12 s on 8 vCPUs (AMD EPYC).", "r²SCAN+rVV10 relaxation of a clean slab (64 atoms): 933 s on 16 vCPUs (AMD EPYC).", "search for sites and paths on the learned potential PET-MAD-S v1.6.0 (65 atoms): 474 s on 8 vCPUs (AMD EPYC).", "r²SCAN+rVV10 single points that steer the search in the DFT code, 2 runs (65 atoms): 300 to 333 s each on 16 vCPUs (AMD EPYC).", "search for sites and paths on the learned potential PET-OMat-S v1.0.0, corrected to the DFT points so far, 2 runs (65 atoms): 245 to 286 s each on 8 vCPUs (AMD EPYC).", "r²SCAN+rVV10 points that settle a minimum, and its search for lower states, in the DFT code, 2 runs (65 atoms): 1,264 to 1,373 s each on 16 vCPUs (AMD EPYC, Intel Xeon).", "r²SCAN+rVV10 points that settle a saddle, and its search for lower states, in the DFT code, 2 runs (65 atoms): 1,057 to 1,468 s each on 16 vCPUs (AMD EPYC, Intel Xeon).", "r²SCAN+rVV10 single point of a clean slab, with the search for lower states, in the DFT code (64 atoms): 1,104 s on 16 vCPUs (Intel Xeon).", "r²SCAN+rVV10 states of a free atom in the DFT code (1 atoms): 31 s on 8 vCPUs (AMD EPYC).", "r²SCAN+rVV10 single points for the adatom's vibrations in the DFT code, 2 runs (65 atoms): 390 to 391 s each on 16 vCPUs (AMD EPYC).", "PBEsol relaxation of a bulk metal in the DFT code (1 atoms): 8 s on 8 vCPUs (AMD EPYC).", "PBEsol relaxation of a clean slab, 2 runs (64 atoms): 34 to 476 s each on 16 vCPUs (AMD EPYC).", "PBEsol single point of a clean slab, with the search for lower states, in the DFT code (64 atoms): 746 s on 16 vCPUs (Intel Xeon).", "PBEsol states of a free atom in the DFT code (1 atoms): 11 s on 8 vCPUs (AMD EPYC).", "PBEsol points that settle a minimum, and its search for lower states, in the DFT code, 2 runs (65 atoms): 390 to 804 s each on 16 vCPUs (AMD EPYC, Intel Xeon).", "PBEsol points that settle a saddle, and its search for lower states, in the DFT code, 2 runs (65 atoms): 789 to 1,002 s each on 16 vCPUs (Intel Xeon).", "RPBE relaxation of a bulk metal in the DFT code (1 atoms): 9 s on 8 vCPUs (AMD EPYC).", "RPBE relaxation of a clean slab, 2 runs (64 atoms): 43 to 765 s each on 16 vCPUs (AMD EPYC, Intel Xeon).", "RPBE single point of a clean slab, with the search for lower states, in the DFT code (64 atoms): 452 s on 16 vCPUs (AMD EPYC).", "RPBE states of a free atom in the DFT code (1 atoms): 11 s on 8 vCPUs (AMD EPYC).", "RPBE points that settle a minimum, and its search for lower states, in the DFT code, 2 runs (65 atoms): 618 to 1,629 s each on 16 vCPUs (Intel Xeon).", "RPBE points that settle a saddle, and its search for lower states, in the DFT code, 2 runs (65 atoms): 590 to 1,054 s each on 16 vCPUs (AMD EPYC, Intel Xeon)."]}